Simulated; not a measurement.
{"formula": "Hf2BSe", "space_group": "R-3m", "property": "orbital make-up of the electronic states", "method": {"name": "r²SCAN, with Löwdin's projections of the states", "program": "our DFT code", "known_error": "In our tests on 61 crystals, our DFT code and VASP agreed within 0.05 eV on a centre and 1 point on a share nine times in ten, but another choice of orbitals often changes a share by 10 to 60% of itself, and typically moves a centre by 0.1 eV, or by 0.3 for an early metal's d and 0.7 for a metal's p."}, "notes": ["Our DFT code projects the states on free atoms' orbitals, made orthogonal by Löwdin's method, and our own script averages over energy, so counts and shares are approximate.", "A shell's centre is the mean energy of the middle 80% of its filled states, over all its element's atoms, and its marks are the means around their 10% and 90% points. Its count includes its share of the bonds, so a formally empty shell has one too.", "Energies are from the Fermi level, and states are counted down to −17 eV. A shell may have gaps between its marks, so its centre is a mean and needn't be a level. Weight in a distant band can pull a mark far out, and the centre too.", "Densities of states are of both spins, and are converged to about 5%, except beside narrow peaks and in dips. Those at the Fermi level are averaged over about 0.1 eV, so beside a steep edge they take in its tail.", "The rest of the states lies in shells that aren't named, such as most elements' outer s, or in no orbital, as between the atoms. Most metals' empty p shells aren't projected on, so their neighbours' counts and shares take in part of that weight.", "These states are calculated without spin–orbit coupling, which would split Hf 5d and Se 4p."], "structure": {"cell": {"a": 3.54, "c": 18.785}, "sites": [["Hf", "6c", 0, 0, 0.268], ["B", "3a", 0, 0, 0], ["Se", "3b", 0, 0, 0.5]], "relaxed_in": "r²SCAN", "starting_structure": "a calculated one from the Alexandria database"}, "values": {"filled_shells": {"Hf 5d": {"electrons_per_atom": 2.9, "centre_eV": -3.25, "lower_mark_eV": -7.8, "upper_mark_eV": -0.8}, "B 2p": {"electrons_per_atom": 2.7, "centre_eV": -2.35, "lower_mark_eV": -4.6, "upper_mark_eV": -1.3}, "Se 4p": {"electrons_per_atom": 4.6, "centre_eV": -4.76, "lower_mark_eV": -6.6, "upper_mark_eV": -2.5}}, "states_at_the_fermi_level_per_eV_per_atom": 0.29, "mean_states_per_eV_per_atom_in_ranges_from_the_fermi_level": {"−1.5 to 0 eV": 0.24, "−0.3 to 0 eV": 0.28, "0 to 0.3 eV": 0.36, "0 to 1.5 eV": 0.37}, "shares_at_the_fermi_level_percent": {"Hf 5d": 77, "B 2p": 10, "Se 4p": 8, "the rest": 4}, "states_at_the_fermi_level_per_eV_per_atom_of_its_element": {"Hf 5d": 0.45, "B 2p": 0.12, "Se 4p": 0.097}}, "ground_state": {"method": "r²SCAN", "program": "our DFT code", "energy_above_hull_meV_per_atom": 55, "magnetic_order": "none"}, "notes_on_the_results": {"notes": ["Within 1.5 eV of the Fermi level the density of states, per eV and atom and averaged over about 0.1 eV, is highest (0.67) at the lower end of that range. Within 1.5 eV of the Fermi level it is lowest (0.14) at −1.15 eV.", "The remaining notes are on the crystal's structure and ground state.", "The crystal lies 55 meV per atom above another structure of this formula, one from our own calculations in space group P6_3/mmc."]}, "run_times": {"this_property": ["Our DFT code, r²SCAN single point with density of states (4 atoms, 12×12×12 k-mesh, 22×22×22 k-mesh for the density of states): 17 s on 16 vCPUs (AMD EPYC)."]}}